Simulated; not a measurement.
{"formula": "Na2MgSiO4", "space_group": "Pna2_1", "property": "spin–orbit splittings at the band edges", "method": {"name": "r²SCAN with spin–orbit coupling", "program": "dft", "known_error": "In our tests on 11 semiconductors with no atom heavier than tellurium, r²SCAN's split-off energies were typically 5% under the measured ones (in Carrier and Wei, arXiv:cond-mat/0403409), while its gaps are usually too narrow, and its spin splittings have had only one test against measurement (Sakano et al., arXiv:1205.3005)."}, "notes": ["The bands, and so the gap, were made self-consistent with spin–orbit coupling, with no atom moved.", "Coordinates of k are in the reciprocal axes of the conventional cell.", "The remaining notes are on the crystal's structure and ground state.", "The gap in r²SCAN is typically 20 to 30% too narrow, by our tests."], "values": {"r²SCAN_gap_without_the_coupling_eV": 4.58, "r²SCAN_gap_with_the_coupling_eV": 4.58, "valence_top_at": "zone-boundary point k = (0.5, 0.5, 0.5)", "conduction_bottom_at": "Γ", "valence_spin_splitting_meV": 0, "conduction_spin_splitting_meV": 0, "conduction_spin_splitting_coefficient_α_eV_Å": "under 0.05"}, "structure": {"cell": {"a": 10.91, "b": 5.267, "c": 7.038}, "sites": [["Na", "4a", 0.0892, 0.237, 0], ["Na", "4a", 0.1572, 0.7088, 0.2461], ["Mg", "4a", 0.1577, 0.6979, 0.75], ["Si", "4a", 0.0939, 0.194, 0.498], ["O", "4a", 0.0526, 0.7473, 0.9696], ["O", "4a", 0.111, 0.8875, 0.5273], ["O", "4a", 0.1444, 0.338, 0.6884], ["O", "4a", 0.1707, 0.2778, 0.3074]], "relaxed_in": "r²SCAN", "starting_structure": "a measured one from the Crystallography Open Database"}, "ground_state": {"method": "r²SCAN", "program": "dft", "energy_above_hull_meV_per_atom": 0, "magnetic_order": "none"}, "notes_on_the_results": {"notes": ["Without the coupling, neither edge is a threefold level that lies clear of the other bands, so no split-off energy is given.", "Spins at the valence edge: the band's two branches lie within 1 meV of each other. At the zone-boundary point k = (0.5, 0.5, 0.5) the level is fourfold, or nearly, so no one linear coefficient describes it.", "Spins at the conduction edge: the band's two branches lie within 1 meV of each other. Near Γ they have no splitting that is linear in k, or one with a coefficient under 0.05 eV Å."]}, "run_times": {"this_property": ["r²SCAN+SOC single point with band energies (32 atoms, 36 k-points, with a search for the band edges over many further k-points): 1.9 min on 16 vCPUs (AMD EPYC)."]}}